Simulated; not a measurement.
{"property": "formation energy and charge levels of a defect in a 2D semiconductor or insulator", "host": "monolayer MoSe₂ (2H)", "formula": "MoSe2", "defect": "Ga on a site of Se", "symbol": "Ga_Se", "series": ["Atoms on a site of Se, in monolayer MoSe₂, with what is put in changing", "Monolayers with Ga on the site of an anion, with the host changing"], "method": "Plane-wave PAW DFT in our DFT code, on a free-standing monolayer that repeats only in its plane, with no symmetry and no vibrations. r²SCAN+rVV10 made 86 rough relaxations in a cell of 48 sites at one k-point, from different sites, remade bonds, random moves and net spins, and from the lowest neutral shapes among 120 relaxations in the learned potential PET-MAD and in another. r²SCAN+rVV10 relaxed the lowest few at each charge in the main cell of 108 sites at Γ, and HSE06, which has no dispersion here, relaxed the lowest few of those, and each charge's shape at the next. r²SCAN+rVV10 also tried HSE06's lowest. rev-vdW-DF2 relaxed only r²SCAN+rVV10's lowest, or failing that HSE06's. Each of these three functionals has its own lattice, which is held. Forces were brought under 0.025 eV/Å. The charges from −2 to +2 were tried. The screened hybrid is a single point on HSE06's structure. It is r²SCAN with a share of exact exchange that follows the sheet's calculated screening, from 6% at short range to 100% at long range. Spin–orbit coupling is only in the values that name it, which are single points with any moment along the normal. Each listed charge's lowest state in the main cell was tested by our DFT code's search for lower electronic states. A charged cell is corrected to a lone defect by our own form of the dielectric-slab correction (after Komsa and others, Phys. Rev. X 4, 031044), with r²SCAN+rVV10's static polarisabilities and the far atoms' potentials.", "lab_check_and_known_error": "This kind missed its lab check for levels, sites and ionisation energies, and passed it for the type of doping. The levels were measured by tunnelling in Mo and W dichalcogenides on substrates, while these sheets are free, and are themselves uncertain by 0.1 to 0.35 eV. With spin–orbit shifts added, HSE06's one-electron levels missed 21 measured depths by 0.30 eV on average (14% of the gap, against a mark of 10%), mostly by being shallower, and ordered 87% of clearly different pairs rightly. Its charge transition levels missed 12 by 0.29 eV (15%), the screened hybrid's by 0.27 (14%), and both ordered only 55% rightly. HSE06 had the measured type of doping in 24 of 26 cases, and the site, shape or spin in 10 of 14, some of them measured on thicker crystals, and two hosts' ionisation energies missed by 3% on average. Before doubtful measurements were set aside those were 25 of 29, 10 of 15 and, for three hosts, 6%. No formation energy was checked against a measurement. In r²SCAN+rVV10, and mostly in Mo and W dichalcogenides, a cell about twice as large moved formation energies and levels by 0.02 eV on average (under 1% of the mean energy or gap), though a shallow carrier's can move by 0.2. In that functional VASP repeated 49 formation energies to 0.02 eV on average (0.7% of their mean size), and 99 levels to under 0.01 eV (0.3% of the gap). In 59 cases from across this kind, a search with three times the starts found an HSE06 state that was over 0.1 eV lower (4% of a typical gap) at 10 of 195 charges, by up to 0.85 eV, though at none in a Mo or W dichalcogenide.", "definitions": "A defect counts as named while its guests stay near their sites and no other atom leaves its own by most of a bond. Other defects of the same atoms, such as swaps, weren't searched in full. Charge transition levels are thermodynamic, between the lowest shapes and spins found at each charge, and include the weakly screened energy of charging a sheet in vacuum. Of the band gaps, only the screened hybrid's and G₀W₀'s have that energy too, so a level just beyond another method's edge (a negative depth) can be inside a free sheet's gap. The screened hybrid's depths can be a few tenths of an eV too large, as its gap is mostly wider than G₀W₀'s and lacks spin–orbit coupling. A substrate or a dielectric would narrow the gap, and make donors and acceptors shallower. A carrier spreads over the cell if its mean weight on the outer half of the atoms is over 60% of that on all. A charge that is only such a carrier isn't counted, and a method that doesn't hold a charge has no value for its levels. A defect that is positive at mid-gap acts as a donor, and one that is negative as an acceptor, while a neutral one may still be a deep trap. There two charges are given where a level lies within 0.1 eV, and a neutral defect's spread carrier counts as given up. The screening length is 2π times the in-plane polarisability. One-electron levels are Kohn–Sham eigenvalues above that method's valence band, aligned by the far atoms with no charge correction. They're among the ten bands on either side of the last filled one, less those that spread over the cell. Without spin or spin–orbit coupling each holds two electrons. HSE06's solid reservoirs have r²SCAN+rVV10's cells, which are scaled to its own minimum unless they hold layers, chains or molecules. In a limit that is rich in one of the host's elements, the monolayer sets the other's, and no further compound is considered. A method in which the monolayer is unstable against its elements has no such limits. Heights count from the bent sheet, and nearest atoms are in Å from the defect's middle, with z along the normal. Moments are Hirshfeld's. A small v is a vacancy.", "notes": ["In r²SCAN+rVV10 the level to the charge +2 lies well inside the valence band, and isn't listed.", "In HSE06 the level to the charge -2 lies well inside the conduction band, and isn't listed."], "host_values": {"lattice_constants_Å": {"HSE06": [3.281], "r²SCAN+rVV10": [3.304], "rev-vdW-DF2": [3.304]}, "bonds_in_HSE06_Å": {"Mo–Se": [2.51]}, "band_gap_eV": {"HSE06": 1.98, "screened hybrid": 2.44, "r²SCAN+rVV10": 1.57, "rev-vdW-DF2": 1.49, "r²SCAN+rVV10 with spin–orbit coupling": 1.46, "G₀W₀ from r²SCAN, on HSE06's structure": 2.18}, "valence_band_from_the_vacuum_eV": {"HSE06": -5.72, "screened hybrid": -5.99, "r²SCAN+rVV10": -5.58, "rev-vdW-DF2": -5.53, "r²SCAN+rVV10 with spin–orbit coupling": -5.48}, "static_screening_length_in_r²SCAN+rVV10_Å": 49.5, "carriers_trapped_by_the_perfect_sheet": {"about": "In the same cells and methods, the sheet with no defect was searched for a pair of holes or of electrons that traps itself, from joined atoms and broken bonds, and in HSE06 for a single carrier, from a few distortions. A positive depth means that they are lower trapped than in the band, and a negative one that the state is metastable. No barrier to trapping was calculated, and none of this was checked against a measurement.", "states": [{"carriers": "an electron", "structure_in_HSE06": "No bond is made or broken. The largest moment is 0.53 μB, on Mo.", "transition": "(0/-1)", "below_the_conduction_band_eV": {"HSE06": -0.29, "screened hybrid": -0.07}}]}, "formation_energy_eV_per_formula_unit": {"HSE06": -2.31, "r²SCAN+rVV10": -2.05, "rev-vdW-DF2": -1.85}}, "formation_energy_when_neutral_eV": {"from solid Ga (Cmce) and solid Se (P3_121)": {"HSE06": 3.06, "r²SCAN+rVV10": 3.19, "rev-vdW-DF2": 3.09}, "on the two limits": "They are lower bounds, since a guest's own compounds with the host's elements may form first, which can raise them by several eV.", "Mo-rich, with Ga from solid Ga (Cmce)": {"HSE06": 1.91, "r²SCAN+rVV10": 2.16, "rev-vdW-DF2": 2.17}, "Se-rich, with Ga from solid Ga (Cmce)": {"HSE06": 3.06, "r²SCAN+rVV10": 3.19, "rev-vdW-DF2": 3.09}}, "charge_with_the_Fermi_level_at_mid_gap": {"HSE06": "0", "screened hybrid": "0", "r²SCAN+rVV10": "0", "rev-vdW-DF2": "0 or -1"}, "charges_stable_within_the_gap": {"HSE06": [1, 0, -1], "screened hybrid": [1, 0, -1]}, "charge_transition_levels": [{"transition": "(+1/0)", "from_the_vacuum_eV": {"HSE06": -5.38, "screened hybrid": -5.4, "r²SCAN+rVV10": -5.45, "rev-vdW-DF2": -5.03, "r²SCAN+rVV10 with spin–orbit coupling": -5.44}, "above_the_valence_band_eV": {"HSE06": 0.34, "screened hybrid": 0.58, "r²SCAN+rVV10": 0.13, "rev-vdW-DF2": 0.51, "r²SCAN+rVV10 with spin–orbit coupling": 0.04}, "below_the_conduction_band_eV": {"HSE06": 1.63, "screened hybrid": 1.85, "r²SCAN+rVV10": 1.44, "rev-vdW-DF2": 0.99, "r²SCAN+rVV10 with spin–orbit coupling": 1.42}}, {"transition": "(0/-1)", "from_the_vacuum_eV": {"HSE06": -4.59, "screened hybrid": -4.55, "r²SCAN+rVV10": -4.68, "rev-vdW-DF2": -4.82, "r²SCAN+rVV10 with spin–orbit coupling": -4.67}, "above_the_valence_band_eV": {"HSE06": 1.13, "screened hybrid": 1.43, "r²SCAN+rVV10": 0.9, "rev-vdW-DF2": 0.72, "r²SCAN+rVV10 with spin–orbit coupling": 0.81}, "below_the_conduction_band_eV": {"HSE06": 0.85, "screened hybrid": 1.0, "r²SCAN+rVV10": 0.67, "rev-vdW-DF2": 0.78, "r²SCAN+rVV10 with spin–orbit coupling": 0.66}}], "agreement_of_the_methods": "HSE06, r²SCAN+rVV10 and rev-vdW-DF2 agree on the sign of the formation energy from the elements, and span 0.13 eV, or 4% of the largest. HSE06, screened hybrid, r²SCAN+rVV10 and rev-vdW-DF2 agree on its charge at mid-gap, though a level lies close to there. From the vacuum, the 4 functionals' (+1/0) levels span 0.42 eV, or 21% of HSE06's gap. From the vacuum, the 4 functionals' (0/-1) levels span 0.27 eV, or 14% of HSE06's gap.", "states": [{"charge": 1, "method": "HSE06", "net_spin_μB": 0, "structure": "One Ga lies 1.15 Å outwards from a site of Se, with 3 Mo at 3.36 and 3.39 (×2) Å.", "Bader_charges_e": ["Ga +0.50"], "one_electron_levels_in_the_gap_eV": {"HSE06": ["1.25 (×2): up, empty, 67% on Mo, 27% on Se, 6% on Ga", "1.25 (×2): down, empty, 67% on Mo, 27% on Se, 6% on Ga"], "r²SCAN+rVV10 with spin–orbit coupling": ["0.72 (×4): empty"]}, "charge_correction_eV": 0.75, "nearest_atoms": ["Ga 0.02 0.01 2.71", "Mo -0.02 -1.81 -0.14", "Mo -1.58 0.90 -0.14", "Mo 1.55 0.90 -0.15", "Se 1.57 2.74 1.57", "Se 3.15 -0.01 1.57", "Se -1.60 2.74 1.57", "Se 1.57 -2.75 1.57", "Se -3.19 -0.01 1.57", "Se -1.60 -2.75 1.57", "Se -0.02 -0.01 -1.85"], "next_states_found": [{"higher_by_eV": {"HSE06": 0.3}, "net_spin_μB": 2, "structure": "One Ga lies 0.42 Å outwards and 0.30 Å sideways from a site of Se, with 3 Mo at 2.77 (×2) and 2.98 Å."}]}, {"charge": 0, "method": "HSE06", "net_spin_μB": 3, "structure": "One Ga lies 0.31 Å outwards from a site of Se, with 3 Mo at 2.76 Å.", "largest_moments_μB": ["Ga 0.75", "Mo 0.65", "Mo 0.65", "Mo 0.65", "Mo -0.06", "Mo -0.06", "Mo -0.06"], "Bader_charges_e": ["Ga +0.32"], "one_electron_levels_in_the_gap_eV": {"HSE06": ["0.02: up, filled, 69% on Mo, 27% on Se", "1.42 (×2): down, empty, 60% on Mo, 26% on Se, 14% on Ga", "1.66: down, empty, 42% on Ga, 38% on Mo, 19% on Se"], "r²SCAN+rVV10 with spin–orbit coupling": ["0.88 (×2): empty", "1.26: empty"]}, "nearest_atoms": ["Ga 0.00 0.00 1.91", "Mo 1.64 0.95 -0.09", "Mo 0.00 -1.90 -0.09", "Mo -1.64 0.95 -0.09", "Se 1.62 -2.80 1.62", "Se 3.24 0.00 1.62", "Se -1.62 -2.80 1.62", "Se -1.62 2.80 1.62", "Se 1.62 2.81 1.62", "Se -3.24 0.00 1.62", "Se 0.00 0.00 -1.71"], "next_states_found": [{"higher_by_eV": {"HSE06": 0.12}, "net_spin_μB": 1, "structure": "One Ga lies 0.88 Å outwards and 0.08 Å sideways from a site of Se, with 3 Mo at 3.18 Å. Its moments are opposed (a broken-symmetry state), so this isn't a true gap between multiplets."}, {"higher_by_eV": {"HSE06": 0.13}, "net_spin_μB": 1, "structure": "One Ga lies 0.14 Å inwards and 0.10 Å sideways from a site of Se, with 3 Mo at 2.47, 2.54 and 2.56 Å."}]}, {"charge": -1, "method": "HSE06", "net_spin_μB": 0, "structure": "One Ga lies 0.24 Å inwards from a site of Se, with 3 Mo at 2.49 Å.", "Bader_charges_e": ["Ga +0.30"], "one_electron_levels_in_the_gap_eV": {"HSE06": ["0.31 (×2): filled, 62% on Mo, 26% on Se, 12% on Ga"], "r²SCAN+rVV10 with spin–orbit coupling": ["0.25 (×2): filled", "0.33 (×2): filled"]}, "charge_correction_eV": 0.69, "nearest_atoms": ["Ga 0.00 0.00 1.39", "Mo 0.00 -2.02 -0.05", "Mo 1.75 1.01 -0.05", "Mo -1.76 1.01 -0.05", "Se 0.00 0.00 -1.57", "Se -3.29 0.00 1.64", "Se -1.65 2.85 1.64", "Se 1.64 -2.84 1.64", "Se -1.65 -2.85 1.64", "Se 3.28 0.00 1.64", "Se 1.64 2.85 1.64"], "next_states_found": [{"higher_by_eV": {"HSE06": 0.28}, "net_spin_μB": 2, "structure": "One Ga lies 0.18 Å outwards and 0.08 Å sideways from a site of Se, with 3 Mo at 2.65 and 2.70 (×2) Å."}]}], "lowest_neutral_shapes_of_the_search": [{"method": "r²SCAN+rVV10, roughly, in the small cell", "above_the_lowest_eV": 0.0, "net_spin_μB": 3, "structure": "One Ga lies 0.27 Å outwards from a site of Se, with 3 Mo at 2.74 Å."}, {"method": "r²SCAN+rVV10, roughly, in the small cell", "above_the_lowest_eV": 0.07, "net_spin_μB": 1, "structure": "One Ga lies 0.18 Å inwards and 0.10 Å sideways from a site of Se, with 3 Mo at 2.47, 2.52 and 2.56 Å."}, {"method": "r²SCAN+rVV10, roughly, in the small cell", "above_the_lowest_eV": 0.16, "net_spin_μB": 1, "structure": "One Ga lies 0.83 Å outwards and 0.11 Å sideways from a site of Se, with 3 Mo at 3.13 (×2) and 3.16 Å."}, {"method": "r²SCAN+rVV10, roughly, in the small cell", "above_the_lowest_eV": 2.44, "net_spin_μB": 1, "structure": "One Mo lies 0.15 Å along the normal and 1.10 Å sideways from a site of Mo, with 1 Ga at 2.46 Å, 6 Se at 2.49, 2.52, 2.58, 2.78, 2.82 and 3.15 Å and 3 Mo at 2.55, 2.71 and 3.36 Å. From it, that site's other neighbours are 1 Se at 4.16 Å. One Ga lies 1.42 Å from the sheet's middle plane, bridging two atoms, with 2 Se at 2.32 and 2.69 Å and 3 Mo at 2.46, 2.70 and 2.82 Å. A site of Se is empty, and around it Mo–Mo is 3.21 Å, against 3.30 Å in the perfect sheet. Those two sites are 2.53 Å apart. The sheet bends by 0.2 Å across the cell."}], "run_times": ["r²SCAN+rVV10 single point in our DFT code (48 atoms): 16 s on 4 vCPUs (AMD EPYC).", "r²SCAN+rVV10 rough relaxations of the search, up to eight in turn, in our DFT code, 24 runs (48 atoms): 43 to 4,176 s each on 4 vCPUs (AMD EPYC, Intel Xeon).", "relaxations with a learned potential, and not DFT (48 atoms): 8 s on one shared H100.", "relaxations with the learned potential PET-MAD, and not DFT (48 atoms): 45 s on 16 vCPUs (Intel Xeon).", "r²SCAN+rVV10 single point in our DFT code, 6 runs (108 atoms): 37 to 184 s each on 16 vCPUs (AMD EPYC, Intel Xeon 6975P-C, Intel Xeon Platinum 8375C).", "r²SCAN+rVV10 relaxation in our DFT code, 13 runs (108 atoms): 49 to 991 s each on 16 vCPUs (AMD EPYC, Intel Xeon).", "HSE06 single point in our DFT code (108 atoms): 18 s on one H200.", "HSE06 relaxation in our DFT code, 11 runs (108 atoms): 11 to 30 s each on one H200.", "HSE06 relaxation in our DFT code (108 atoms): 18 s on one H100.", "HSE06 relaxation in our DFT code, 3 runs (108 atoms): 480 to 704 s each on 16 vCPUs (AMD EPYC, Intel Xeon).", "HSE06 search for a lower electronic state in our DFT code, 2 runs (108 atoms): 43 to 48 s each on one H200.", "r²SCAN+rVV10 search for a lower electronic state in our DFT code, 5 runs (108 atoms): 196 to 542 s each on 16 vCPUs (AMD EPYC, Intel Xeon).", "screened hybrid single point in our DFT code (108 atoms): 23 s on one H200.", "screened hybrid single point with a search for a lower electronic state in our DFT code, 2 runs (108 atoms): 3,468 to 4,020 s each on 16 vCPUs (AMD EPYC 9755, Intel Xeon).", "rev-vdW-DF2 single point in our DFT code (108 atoms): 30 s on 16 vCPUs (AMD EPYC).", "rev-vdW-DF2 relaxation with a search for a lower electronic state in our DFT code, 4 runs (108 atoms): 103 to 256 s each on 16 vCPUs (AMD EPYC, Intel Xeon, Intel Xeon 6975P-C).", "r²SCAN+rVV10 spin–orbit single point in our DFT code (108 atoms): 14 s on one H200.", "r²SCAN+rVV10 spin–orbit single point with a search for a lower electronic state in our DFT code, 4 runs (108 atoms): 21 to 51 s each on one H100.", "screened hybrid single point with a search for a lower electronic state in our DFT code, in which at least one calculation stopped for want of memory (108 atoms): 1,982 s on 16 vCPUs (Intel Xeon).", "screened hybrid single point with a search for a lower electronic state in our DFT code (108 atoms): 1,860 s on 60 vCPUs (AMD EPYC).", "HSE06 search for a lower electronic state in our DFT code, 2 runs (108 atoms): 53 to 58 s each on one H100.", "screened hybrid single point with a search for a lower electronic state in our DFT code (108 atoms): 125 s on one H100."]}